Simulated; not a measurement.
{"formula": "Cs2SnBr6", "space_group": "Fm-3m", "property": "relaxed structure and ground state", "method": {"name": "PBE", "program": "VASP 6.6.1", "in_general": "The crystal is relaxed with density functional theory in VASP, a plane-wave PAW code, using PBE, a GGA functional, with spin. DFT starts from a learned potential's guess (PET-MAD or PET-OMat) where that lies near the starting structure, and from the starting structure too where the guess goes far. A few collinear magnetic orders are tried wherever a moment survives, and the relaxation keeps the starting symmetry unless such an order lowers it. All this is at 0 K, for perfectly ordered crystals, without zero-point energy, spin–orbit coupling, a Hubbard U or long-range dispersion forces. VASP gives the energies, forces and stresses, and our own optimiser moves the atoms and the cell, with the stress corrected for the finite cutoff."}, "values": {"volume_Å3_per_atom": 39.57, "density_g_per_cm3": 4.03, "formation_energy_eV_per_atom": -1.265, "band_gap_eV": 1.46, "least_direct_gap_eV": 1.46, "magnetic_order": "none"}, "structure": {"cell": {"a": 11.252}, "sites": [["Cs", "8c", 0.25, 0.25, 0.25], ["Sn", "4a", 0, 0, 0], ["Br", "24e", 0.2361, 0, 0]], "relaxed_in": "PBE", "starting_structure": "a calculated one from the Materials Project", "before_relaxation": {"space_group": "Fm-3m", "cell": {"a": 10.986}, "sites": [["Cs", "8c", 0.25, 0.25, 0.25], ["Sn", "4a", 0, 0, 0], ["Br", "24e", 0.2394, 0, 0]]}}, "notes_on_the_results": {"notes": ["Relaxed Cs₂SnBr₆: space group Fm-3m, 9 atoms in the primitive cell, 39.57 Å³ per atom, 4.03 g/cm³", "Neighbours: Cs has 12 Br at 3.98 Å [CsBr₁₂ cuboctahedron]. Sn has 6 Br at 2.66 Å [SnBr₆ octahedron]. Br has 1 Sn at 2.66 Å and 4 Cs at 3.98 Å.", "Formation energy: −1.265 eV per atom, from bcc Cs (space group Im-3m), grey Sn (space group Fd-3m) and solid Br₂ (space group Cmce).", "Magnetism: no moments survive from a start with parallel spins.", "Band gap (PBE): 1.46 eV, direct, at Γ."]}, "run_times": {"this_calculation": ["VASP, PBE single point (9 atoms, 16 k-points, spin-polarised, light settings): 22 s on 16 vCPUs (AMD EPYC).", "The learned potential PET-OMat, finite-difference Hessian to precondition DFT's relaxation, 2 runs (9 atoms): 12 to 14 s each on 4 vCPUs (AMD EPYC).", "VASP, PBE relaxation, 2 runs (9 atoms): 56 s (4×4×4 k-mesh, 3 steps) and 57 s (16 k-points, 4 steps) on 16 vCPUs (AMD EPYC).", "VASP, PBE single point with band energies (9 atoms, 3×3×3 k-mesh, bands at 22 k-points): 37 s on 16 vCPUs (AMD EPYC).", "Together these used 48 vCPU-minutes."]}}